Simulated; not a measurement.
{"formula": "Ir2O5", "space_group": "C2/c", "property": "band gap", "method": {"name": "HSE06, without phonons or spin–orbit coupling", "program": "dft", "known_error": "In our tests HSE06 left no gap in two magnets that are measured to have one of about 1 eV or more."}, "notes": ["The calculation keeps the crystal's symmetry, so it could miss a gap that needs orbitals or charges to order, or atoms to pair.", "Spin–orbit coupling, which is left out, can open a gap in a partly filled 4d or 5d shell.", "An atomic sphere holds only a third to three quarters of a 4d or 5d ion's spin.", "The remaining notes are on the crystal's structure and ground state.", "Without a U, r²SCAN can turn an insulating oxide or halide with moments into a metal.", "r²SCAN can give a metal moments that are too large, or that the real one lacks, and can choose the wrong order."], "structure": {"cell": {"a": 12.176, "b": 4.695, "c": 5.263, "beta": 99.89}, "sites": [["Ir", "8f", 0.141, 0.2386, 0.2908], ["O", "4e", 0, 0.4294, 0.25], ["O", "8f", 0.0911, 0.0699, 0.9652], ["O", "8f", 0.2022, 0.4234, 0.6272]], "relaxed_in": "r²SCAN", "starting_structure": "a calculated one from the Alexandria database"}, "values": {"band_gap_eV": 0.0, "sizes_of_the_largest_moments_within_atomic_spheres_μB": {"O": 0.41, "Ir": 0.29}}, "ground_state": {"method": "r²SCAN", "program": "dft", "energy_above_hull_meV_per_atom": 64, "band_gap_eV": 0.0, "band_gap_with_spin_orbit_eV": 0.0, "magnetic_order": "antiferromagnetic"}, "run_times": {"this_property": ["HSE06 single point with band energies, 2 runs (14 atoms, 100 k-points, bands at 10 k-points, spin-polarised): 6.7 to 18 min each on 16 vCPUs (AMD EPYC).", "PBEsol+U single point, 6 runs (14 atoms, 16 k-points, spin-polarised): 8 to 10 s each on 4 vCPUs (AMD EPYC), summing to 51 s.", "PBEsol+U search for the lowest filling of the orbitals (14 atoms, 16 k-points, spin-polarised, light settings): 49 s on 4 vCPUs (AMD EPYC).", "Together these used 6.7 vCPU-hours."]}}